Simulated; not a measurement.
{"material": "amorphous Al₆₈B₁₇Ca₁₅ oxide", "family": "silicate glasses and oxynitrides", "design": {"base": "Al", "second": "Ca", "second_percent": 15, "third": "B", "third_percent": 17, "fourth": null, "fourth_percent": 0, "nitrogen": 0}, "nominal_atomic_percent": {"Al": 28.04, "B": 7.01, "Ca": 6.19, "O": 58.76}, "method": "One cell of this glass, which learned potentials quenched from the melt and DFT then relaxed. One cell's values scatter about the glass's. Springs kept the hot anions from pairing. So fast a quench leaves more disorder than a real glass has, and the composition may really crystallise or unmix. VASP then calculated the cells in r²SCAN+rVV10 at one k-point, without spin. A cell counts as relaxed if no force is over 0.15 eV/Å. A learned potential proposes how the ions follow a strain or a field, and directions in which it slides are pinned. That can leave one cell's modulus a fifth too high. The moduli are Voigt's averages, an upper bound. Neighbours are counted within 1.32 times the cation's usual distance to its three nearest anions, and their means are over the cations. The mean bond length averages each kind of bond's median. The formation energy is from the elements' crystals and molecules, whose runs had their own cutoff and k-meshes, with no correction. The electrons' responses are plain r²SCAN's. The spectrum is of independent electrons on a finer mesh, with the empty bands raised by HSE06's shift. Tauc's line is fitted where α is 30,000 to 200,000 per cm, and no gap is given where it ends well below the cells' lowest transitions. The index is at 633 nm, from ε∞ in a finite field, with that spectrum's dispersion.", "check_against_measurements": {"summary": "Against measurements on dense films and bulk glasses of oxides and oxynitrides, this method's mean error, and its root-mean-square error in a change, were: density 1% low and 5% (45 cases); Young's modulus 18% low and 21% (29 cases); index 1% high and 3% (34 cases); dielectric constant κ 3% low and 37% (76 cases); Tauc gap 13% low and 23% (31 cases, and 1 with no value). Over amorphous materials of all sorts, they were 1% high and 2% for 50 bond lengths, and 1% high and 13% for 53 coordination numbers. No formation energy or thermal conductivity was compared.", "properties": {"density": {"bar": "met", "least_change_taken_as_resolved": "12%"}, "Young's modulus": {"bar": "missed, with an error in a change of 21% (23% among films), against a bar of 11% and 64% for predicting no change", "least_change_taken_as_resolved": "26%"}, "refractive index": {"bar": "missed, with an error in a change of 4.1% among films, against a bar of 3.5% and 19% for predicting no change", "least_change_taken_as_resolved": "7%"}, "dielectric constant κ": {"bar": "missed, with an error in a change of 37% (45% among films), against a bar of 15% and 90% for predicting no change", "least_change_taken_as_resolved": "45%"}, "Tauc gap": {"bar": "missed, with an error in a change of 23%, against a bar of 9% and 39% for predicting no change", "least_change_taken_as_resolved": "26%"}, "mean bond length": {"bar": "missed, with an error in a change of 2.7% among films, against a bar of 2% and 22% for predicting no change", "least_change_taken_as_resolved": "4%"}, "mean coordination number": {"bar": "missed, with an error in a change of 13% (15% among films), against a bar of 10% and 69% for predicting no change", "least_change_taken_as_resolved": "17%"}}}, "atoms_in_the_cell": {"Al": 29, "B": 7, "Ca": 6, "O": 60}, "density_g_per_cm3": 2.858, "youngs_modulus_gpa": 107.8, "mean_coordination": 4.405, "mean_bond_length_angstrom": 1.859, "formation_energy_ev_per_atom": -3.132, "static_dielectric_constant": 7.943, "refractive_index": 1.639, "tauc_gap_ev": 6.03, "bulk_modulus_gpa": 79.446, "shear_modulus_gpa": 42.312, "electronic_dielectric_constant": 2.647, "hse06_gap_between_levels_at_gamma_ev": 5.268, "failures": [], "structure_from_the_learned_potential": {"cubic_cell_side_angstrom": 10.628, "positions_angstrom": {"Al": [[5.029, 1.677, 3.088], [7.299, 9.77, 10.139], [5.832, 7.613, 7.315], [3.626, 6.748, 9.72], [0.701, 6.548, 8.323], [6.894, 1.962, 0.5], [6.403, 7.539, 4.099], [1.723, 1.226, 7.648], [4.491, 9.71, 0.317], [3.787, 6.5, 2.28], [2.994, 3.41, 8.916], [4.825, 10.582, 8.076], [2.234, 9.977, 9.704], [8.463, 1.365, 8.645], [3.665, 2.113, 0.438], [8.118, 6.815, 6.387], [1.308, 8.299, 2.908], [4.23, 9.335, 3.307], [0.739, 10.467, 4.568], [10.0, 1.7, 6.247], [2.069, 0.816, 2.371], [8.255, 6.914, 9.504], [1.032, 3.155, 1.146], [1.936, 4.902, 6.036], [9.164, 8.71, 4.143], [6.843, 10.122, 2.45], [9.033, 4.059, 10.507], [2.951, 3.675, 3.39], [5.681, 2.726, 8.285]], "B": [[1.359, 7.638, 5.75], [1.249, 7.703, 0.047], [0.707, 2.766, 4.133], [10.478, 3.903, 7.956], [4.298, 5.29, 7.712], [8.074, 5.193, 4.459], [0.169, 1.256, 10.269]], "Ca": [[10.034, 9.244, 7.702], [0.199, 5.647, 2.61], [6.825, 10.608, 5.77], [6.715, 6.385, 1.394], [8.665, 2.373, 3.169], [5.527, 4.634, 5.218]], "O": [[0.948, 0.648, 9.268], [10.134, 2.691, 4.876], [7.46, 0.255, 0.946], [7.07, 2.244, 9.341], [3.522, 8.626, 9.99], [0.907, 8.921, 10.167], [1.428, 6.394, 5.192], [1.751, 6.731, 9.748], [3.14, 0.312, 0.467], [8.03, 3.113, 1.095], [4.623, 6.725, 8.146], [5.32, 9.396, 1.81], [1.226, 7.35, 1.337], [5.618, 9.295, 7.241], [8.466, 1.294, 6.888], [9.463, 4.228, 8.742], [1.34, 1.451, 3.956], [6.368, 6.877, 5.773], [8.051, 5.526, 10.516], [1.788, 3.671, 4.763], [8.383, 10.258, 8.908], [1.223, 10.002, 2.782], [7.449, 8.109, 10.556], [2.717, 2.502, 2.012], [2.189, 3.046, 10.389], [3.111, 8.065, 2.874], [3.422, 5.058, 8.861], [3.604, 5.256, 6.44], [3.743, 0.404, 3.189], [8.728, 5.371, 5.676], [5.274, 1.985, 1.311], [10.568, 4.414, 0.638], [5.438, 9.033, 4.472], [7.617, 8.774, 3.237], [10.322, 7.725, 3.33], [0.109, 2.623, 7.553], [4.518, 3.117, 3.907], [1.183, 7.766, 7.12], [0.388, 3.349, 2.846], [9.632, 1.841, 9.906], [0.611, 1.374, 0.948], [2.691, 5.203, 2.645], [6.591, 0.919, 3.499], [0.78, 4.924, 7.512], [2.63, 2.673, 7.431], [1.427, 8.777, 4.95], [3.034, 10.623, 8.192], [5.607, 10.334, 9.741], [9.808, 7.198, 8.768], [5.283, 6.471, 3.224], [8.783, 8.342, 5.864], [0.669, 0.43, 6.401], [7.386, 7.061, 7.982], [7.51, 4.005, 4.142], [5.537, 1.33, 7.238], [5.444, 4.339, 7.613], [9.598, 10.43, 4.39], [4.436, 2.528, 9.517], [7.855, 6.321, 3.663], [4.422, 6.44, 0.634]]}}, "structure_relaxed_by_dft": {"cubic_cell_side_angstrom": 10.614, "positions_angstrom": {"Al": [[5.017, 1.678, 3.088], [7.295, 9.752, 10.137], [5.829, 7.607, 7.298], [3.615, 6.739, 9.704], [0.696, 6.532, 8.305], [6.885, 1.962, 0.511], [6.4, 7.517, 4.094], [1.719, 1.235, 7.631], [4.485, 9.692, 0.319], [3.779, 6.487, 2.278], [2.988, 3.411, 8.898], [4.827, 10.571, 8.063], [2.232, 9.973, 9.685], [8.455, 1.366, 8.64], [3.663, 2.12, 0.435], [8.13, 6.801, 6.402], [1.301, 8.287, 2.91], [4.215, 9.322, 3.312], [0.749, 10.46, 4.557], [9.979, 1.679, 6.228], [2.058, 0.819, 2.348], [8.235, 6.903, 9.5], [1.039, 3.168, 1.145], [1.94, 4.9, 6.022], [9.154, 8.707, 4.157], [6.834, 10.098, 2.456], [9.022, 4.043, 10.487], [2.94, 3.679, 3.382], [5.684, 2.731, 8.273]], "B": [[1.371, 7.632, 5.733], [1.227, 7.704, 0.031], [0.703, 2.775, 4.13], [10.463, 3.886, 7.933], [4.297, 5.297, 7.702], [8.078, 5.161, 4.463], [0.172, 1.259, 10.26]], "Ca": [[10.036, 9.236, 7.719], [0.152, 5.65, 2.589], [6.818, 10.597, 5.765], [6.69, 6.319, 1.391], [8.663, 2.346, 3.168], [5.52, 4.629, 5.209]], "O": [[0.955, 0.66, 9.255], [10.115, 2.696, 4.875], [7.445, 0.256, 0.954], [7.063, 2.242, 9.34], [3.502, 8.611, 9.992], [0.889, 8.919, 10.113], [1.445, 6.392, 5.169], [1.739, 6.723, 9.73], [3.137, 0.317, 0.467], [8.025, 3.112, 1.105], [4.613, 6.733, 8.136], [5.308, 9.38, 1.815], [1.188, 7.368, 1.327], [5.623, 9.288, 7.229], [8.449, 1.288, 6.888], [9.444, 4.21, 8.717], [1.335, 1.456, 3.942], [6.383, 6.864, 5.767], [8.044, 5.509, 10.5], [1.787, 3.67, 4.76], [8.392, 10.247, 8.919], [1.215, 9.991, 2.767], [7.434, 8.09, 10.559], [2.713, 2.508, 2.005], [2.183, 3.046, 10.369], [3.1, 8.049, 2.866], [3.415, 5.059, 8.854], [3.603, 5.265, 6.426], [3.73, 0.406, 3.183], [8.741, 5.363, 5.675], [5.266, 1.998, 1.314], [10.554, 4.416, 0.629], [5.43, 9.01, 4.466], [7.613, 8.754, 3.248], [10.307, 7.715, 3.348], [0.113, 2.601, 7.536], [4.509, 3.126, 3.897], [1.181, 7.75, 7.105], [0.386, 3.364, 2.841], [9.622, 1.85, 9.9], [0.617, 1.376, 0.958], [2.667, 5.2, 2.625], [6.574, 0.912, 3.495], [0.781, 4.912, 7.49], [2.639, 2.677, 7.406], [1.441, 8.778, 4.938], [3.038, 0.002, 8.177], [5.603, 10.313, 9.729], [9.783, 7.175, 8.743], [5.269, 6.445, 3.228], [8.784, 8.334, 5.873], [0.674, 0.423, 6.386], [7.368, 7.048, 7.982], [7.513, 3.963, 4.166], [5.541, 1.333, 7.231], [5.449, 4.347, 7.609], [9.586, 10.431, 4.388], [4.433, 2.534, 9.502], [7.843, 6.277, 3.648], [4.412, 6.42, 0.634]]}}, "run_times": ["melt and quench on the learned potential PET-MAD-S 1.6 (with VASP's single points, to correct its pressure), 6 runs (97 to 104 atoms): 6,217 to 15,962 s each on 4 vCPUs (AMD EPYC).", "r²SCAN+rVV10 relaxation in VASP, 6 runs (97 to 104 atoms): 236 to 1,252 s each on 16 vCPUs (AMD EPYC).", "r²SCAN response to a field in VASP, 4 runs (97 to 102 atoms): 1,057 to 1,436 s each on 16 vCPUs (AMD EPYC).", "r²SCAN+rVV10 force constants in VASP, 4 runs (97 to 102 atoms): 419 to 794 s each on 16 vCPUs (AMD EPYC, Intel Xeon).", "r²SCAN+rVV10 elastic constants in VASP, 5 runs (97 to 104 atoms): 838 to 1,171 s each on 16 vCPUs (AMD EPYC).", "HSE06 levels in VASP, 4 runs (97 to 102 atoms): 102 to 184 s each on 16 vCPUs (AMD EPYC).", "r²SCAN optical spectrum in VASP, 4 runs (97 to 102 atoms): 313 to 749 s each on 16 vCPUs (AMD EPYC, Intel Xeon).", "r²SCAN+rVV10 elastic constants in VASP, with no result: 692 s on 16 vCPUs (AMD EPYC)."]}